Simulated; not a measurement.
{"formula": "SrCuMgF6", "space_group": "C2/c", "property": "relaxed structure and formation energy", "method": {"name": "r²SCAN+U (U = 3 eV on Cu)", "program": "dft", "known_error": "On oxides, oxysalts and halides of mono- and divalent Cu in our tests, each left out of the fit of its elements' energies, it missed measured formation enthalpies by 0.02 eV per atom on average. Its competing phases and elements may have used one too. Put on one zero, their energies agreed within 0.13 meV per atom in nine of ten, but about one magnetic run in fifty ended in another state."}, "notes": ["A learned potential took the relaxation's first steps, and DFT finished it. No distortion of lower symmetry was looked for, except any that an order of spins or orbitals brings, so the crystal may be unstable against one.", "The hull is built from a list of measured and predicted phases of these elements, in the same method. Most of those were relaxed by a learned potential and then loosely by DFT, which in a few left the potential's cell as it was.", "The energies of the metals with a U, and of O₂, F₂ and Cl₂, each have a shift that is fitted to measured formation enthalpies.", "A label such as F1 counts that element's sites, in the structure's order.", "The formation energy is relative to fcc Sr (ferromagnetic in r²SCAN, unlike the real metal; the moments lower it by about 8 meV per atom), Cu's fitted energy, hcp Mg and F₂'s fitted energy.", "Our list of phases has no other structure of this formula, so none was compared.", "In our tests on five chlorides and bromides, the gap in r²SCAN with a U was up to 1.5 eV too narrow. We have tested no fluoride, whose gap may be several eV too narrow.", "r²SCAN+U can choose the wrong magnetic order, or give one to a crystal that really has none.", "With a U, an order of the d orbitals can distort a crystal far more than it really does."], "caution": "Some of these results are doubtful; see the notes after them.", "values": {"formation_energy_eV_per_atom": -3.298, "energy_above_hull_meV_per_atom": 39, "band_gap_eV": 2.81, "gap_is_direct": false, "least_direct_gap_eV": 2.84, "density_g_per_cm3": 3.86, "volume_Å3_per_atom": 13.84, "magnetic_order": "ferromagnetic", "kind_of_order_is_decided_in_this_method": false, "net_moment_μB_per_formula_unit": 1.0, "dimensions_of_bonding": 3, "is_polar": false, "nearest_neighbours_Å": {"Cu–F": 1.9, "Mg–F": 1.96, "Sr–F": 2.43}, "neighbours": {"Sr": "6 F (4 at 2.43 and 2 at 2.47 Å) [SrF₆ octahedron, angles 85 to 95°]", "Cu": "6 F (2 at 1.90, 2 at 2.07 and 2 at 2.10 Å) [CuF₆ octahedron, uneven bonds, angles 79 to 96°]", "Mg": "6 F (2 at 1.96, 2 at 1.97 and 2 at 2.03 Å) [MgF₆ octahedron, angles 81 to 96°]", "F1": "1 Mg at 1.97 Å, 1 Cu at 2.10 Å and 1 Sr at 2.43 Å", "F2": "1 Cu at 1.90 Å, 1 Mg at 2.03 Å and 1 Sr at 2.47 Å", "F3": "1 Mg at 1.96 Å, 1 Cu at 2.07 Å and 1 Sr at 2.43 Å"}, "shortest_distances_of_other_pairs_Å": {"Cu–Mg": 3.02, "Sr–Mg": 3.94, "Sr–Cu": 3.94}, "lowest_mixture_of_other_formulas": [{"formula": "SrCuF4", "space_group": "I4/mcm", "share_of_atoms": 0.667, "formation_energy_eV_per_atom": -3.081, "structure_is_from": "the Materials Project"}, {"formula": "MgF2", "space_group": "P4_2/mnm", "share_of_atoms": 0.333, "formation_energy_eV_per_atom": -3.849, "structure_is_from": "the Materials Project"}], "energy_above_that_mixture_meV_per_atom": 39}, "structure": {"cell": {"a": 5.166, "b": 9.246, "c": 10.43, "beta": 91.26}, "sites": [["Sr", "4a", 0, 0, 0], ["Cu", "4e", 0, 0.334, 0.25], ["Mg", "4e", 0, 0.6658, 0.25], ["F", "8f", 0.1371, 0.4908, 0.6436], ["F", "8f", 0.1879, 0.1799, 0.6502], ["F", "8f", 0.1897, 0.184, 0.1389]], "relaxed_in": "r²SCAN+U (U = 3 eV on Cu)", "before_relaxation": {"source": "a calculated one from the Alexandria database", "space_group": "P-31c", "cell": {"a": 5.327, "c": 10.499}, "sites": [["Sr", "2b", 0, 0, 0], ["Cu", "2c", "1/3", "2/3", 0.25], ["Mg", "2d", "2/3", "1/3", 0.25], ["F", "12i", 0.0059, 0.3685, 0.6435]]}}, "notes_on_the_results": {"notes": ["The lowest orders that were compared lie within 1 meV per magnetic atom of each other, so in this method the crystal would order only below about 10 K, if at all, unless other pairs of spins couple more strongly.", "The crystal's relaxation began in space group P-31c with 18 atoms in the primitive cell, and didn't keep that symmetry.", "The magnetic order is undecided, since the lowest states are too close to rank with confidence.", "The gap depends on the order: in r²SCAN+U and on the same k-points, another state, with opposed spins and no net moment, has a gap that is 0.06 eV wider.", "Occupations of the d shells' natural orbitals, out of 1 for each spin, with U = 3 eV on Cu: Cu, majority 1.00 × 3, 0.99 × 2 and minority 1.00 × 4, 0.18.", "The electrons with a U may settle in several states, and this is the lowest that a search found in this cell. The orbitals with a U have less symmetry than the starting structure, and the atoms were free to follow.", "The band gap is indirect, from Γ to the zone-boundary point k = (0.5, 0.5, 0). Both edges of the gap belong to the minority spin. The least direct gap within one spin lies at Γ. Here k is in the reciprocal axes of the conventional cell."]}, "run_times": {"relaxation_and_ground_state": ["The learned potential PET-MAD, first guess at the structure, which DFT may not use (18 atoms): 16 s on 4 vCPUs (AMD EPYC).", "r²SCAN+U single point (18 atoms, 48 k-points, spin-polarised): 28 s on 4 vCPUs (AMD EPYC).", "r²SCAN+U search for the lowest filling of the orbitals, 3 runs (18 atoms, 12 k-points, spin-polarised, light settings): 12 s to 2.2 min each on 4 vCPUs (AMD EPYC), summing to 4.0 min.", "r²SCAN+U single point, 14 runs (18 atoms): from 9 s (24 k-points, spin-polarised, light settings) to 37 s (48 k-points, spin-polarised) on 4 vCPUs (AMD EPYC), summing to 4.8 min.", "r²SCAN+U single point, 9 runs (spin-polarised, light settings): from 11 s (36 atoms, 24 k-points) to 20 s (36 atoms, 36 k-points) on 16 vCPUs (AMD EPYC), summing to 2.2 min.", "r²SCAN+U relaxation, 5 runs (18 atoms, spin-polarised): from 19 s (48 k-points, 8 steps) to 35 s (144 k-points, 2 steps) on 16 vCPUs (AMD EPYC), summing to 2.0 min.", "r²SCAN+U single point with band energies, 2 runs (18 atoms, 144 k-points, spin-polarised): 21 s (bands at 27 k-points) and 40 s (bands at 98 k-points) on 16 vCPUs (AMD EPYC).", "Together these used 2.0 vCPU-hours."]}}